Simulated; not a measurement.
{"formula": "PdGeO4", "space_group": "C2/m", "property": "point defect", "of": {"defect": "interstitial H"}, "method": {"name": "HSE06 supercell at one k-point, with the atoms held where r²SCAN+rVV10 left them after a search in PBEsol, and corrected for its size", "program": "VASP 6.6.1, with our DFT code for the band gap and the permittivities, and pydefect 0.10.1 for the correction"}, "notes": ["Charges from +1 to −3 were calculated, in a supercell of 72 atoms whose images lie 9.9 Å apart. There, at one mean-value k-point, away from Γ, VASP relaxed 21 defect structures with PBEsol, and then, with r²SCAN+rVV10, the best at each charge that the defect held. A relaxation stops, often at its first step in the second functional, once it is predicted to gain under 4 meV more in the first or 8 meV in the second, and that gain is counted. One that runs out of steps may have up to 50 meV left. The size correction (after Kumagai and Oba) uses a static permittivity of 3.7 to 14.9 by axis.", "Only its likeliest places were calculated, so a lower one may have been missed. Only the nearest neighbours are listed, so longer bonds may be left out.", "In such a compound of Pd, HSE06's gap may be too wide as well as too narrow, and the levels' depths err with it.", "The remaining notes are on the crystal's structure and ground state.", "In our tests on compounds of Rh, Ir, Pd, Pt or Au with oxygen or a halogen, the gap in r²SCAN+rVV10 was typically 30 to 50% narrower than HSE06's, which may itself be too wide."], "structure": {"cell": {"a": 8.943, "b": 2.937, "c": 5.132, "beta": 101}, "sites": [["Pd", "2a", 0, 0, 0], ["Ge", "2d", 0, 0.5, 0.5], ["O", "4i", 0.1097, 0, 0.3792], ["O", "4i", 0.3891, 0, 0.1441]], "relaxed_in": "r²SCAN+rVV10", "starting_structure": "a calculated one from the Alexandria database"}, "values": {"host_band_gap_eV": 3.11, "stable_charges": [1, 0], "further_charges_may_be_stable": true, "transition_levels": [{"charges": "+1/0", "above_valence_band_eV": 2.21, "below_conduction_band_eV": 0.9}]}, "ground_state": {"method": "r²SCAN+rVV10", "program": "our DFT code", "energy_above_hull_meV_per_atom": 95, "magnetic_order": "none"}, "notes_on_the_results": {"notes": ["VASP then ran HSE06 on three of the defect's structures and on the perfect cell, with the atoms held. Those are the states that were stable in r²SCAN or might become so, and the hybrid hasn't tested any other charge. The valence-band top is the perfect cell's highest level, moved by r²SCAN's step from its k-point to the true top, and the gap of 3.1 eV is HSE06's by our DFT code.", "As the Fermi level rises through the gap, the defect's charge goes from +1 to 0. (+1/0) lies 2.21 eV above the valence-band top and 0.90 eV below the conduction-band bottom. No negative state was found to be stable in the gap (but no starting structure put a second electron into the first one's distortion).", "Counting from the valence-band top, the study from r²SCAN+rVV10's energies, in the same gap, has (+1/0) at 2.15 eV. That study's energy at a charge of 0 isn't plain r²SCAN's, whose self-interaction tends to spread a carrier. The trapped electron's energy is taken from its orbital, as calculated in the same structure without that carrier.", "At a charge of +1, it has 1 O at 0.99 Å. At a charge of 0, with one unpaired electron and 60% of the atoms' spin on one Pd, it has 1 O at 0.98 Å.", "With self-interaction taken out, the study in r²SCAN traps an electron 0.96 eV from the conduction-band bottom, at a charge of 0. Methods can differ by half an eV or more on such a carrier, even on one structure."], "on_the_method": {"known_error": "This sort of defect wasn't checked systematically, but donors' levels deeper than 0.1 eV were 0.3 eV from measured ones on average, and anion vacancies' 0.5 eV."}}, "run_times": {"this_property": ["Our DFT code, r²SCAN single point, 2 runs (6 atoms): 5 s (128 k-points) and 9 s (648 k-points) on 4 vCPUs (AMD EPYC).", "Our DFT code, r²SCAN single point with band energies, 3 runs (6 atoms, 128 k-points): from 6 s (bands at 45 k-points) to 8 s (bands at 235 k-points) on 4 vCPUs (AMD EPYC), summing to 20 s.", "Our DFT code, HSE06 single point with band energies (6 atoms, 128 k-points, bands at 4 k-points): 43 s on 16 vCPUs (AMD EPYC).", "Our DFT code, r²SCAN single point with band energies (6 atoms, 288 k-points, bands at 4 k-points): 7 s on 4 vCPUs (AMD EPYC).", "Our DFT code, r²SCAN DFPT Γ-point phonons, permittivity and Born charges with their ground state (6 atoms, 240 k-points, further k-points of its own for the field's response): 17 s on 16 vCPUs (AMD EPYC).", "pydefect, finite-size charge corrections, 27 runs: 2 to 4 s each on 4 vCPUs, summing to 68 s.", "Its runs, timed or not, include those on the perfect crystal, and the semilocal search for the defect's structures."]}}